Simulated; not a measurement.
{"formula": "CoGaAlO4", "space_group": "P4_122", "property": "band gap and magnetic moments under pressure", "method": {"name": "r²SCAN+U (U = 2.3 eV on Co), from cells of slightly less and more volume with the shape and atoms relaxed, at 0 K", "program": "dft", "known_error": "In our tests of r²SCAN on nine mostly stiff crystals without moments, the gap's dE/d ln V was on average 1.0 eV from the measured one and its dE/dP 7 meV per GPa, though a soft crystal's error per GPa can be many times that, and those tests say nothing of a magnet's slopes."}, "notes": ["The remaining notes are on the crystal's structure and ground state.", "In our tests on oxides, the gap in r²SCAN with a U missed measured ones by 0.5 eV on average, and was about as often too wide as too narrow.", "r²SCAN+U can choose the wrong magnetic order, or give one to a crystal that really has none."], "structure": {"cell": {"a": 5.824, "c": 8.22}, "sites": [["Co", "4c", 0.2498, 0.2498, 0.375], ["Ga", "4a", 0, 0.2556, 0], ["Al", "4b", 0.5, 0.2558, 0], ["O", "8d", 0.0319, 0.258, 0.7589], ["O", "8d", 0.2582, 0.4778, 0.9826]], "relaxed_in": "r²SCAN+U (U = 2.3 eV on Co)", "starting_structure": "a calculated one from the Open Quantum Materials Database"}, "values": {"gap_slope_with_pressure_meV_per_GPa": 22.3, "gap_slope_with_log_volume_eV": -4.54, "least_direct_gap_slope_with_log_volume_eV": -4.54, "log_moment_slope_with_log_volume": 0.03, "hydrostatic_bulk_modulus_GPa": 204}, "ground_state": {"method": "r²SCAN+U", "program": "dft", "energy_above_hull_meV_per_atom": 4, "band_gap_eV": 3.33, "magnetic_order": "antiferromagnetic"}, "notes_on_the_results": {"notes": ["With 2% less and more volume (steps of 0.02 in ln V), and the shape and atoms relaxed, in the same magnetic order, the pressure changes by +4.25 and −3.90 GPa, which is a bulk modulus of 204 GPa. Each 1% of volume changes a by 0.33% and c by 0.33%.", "The r²SCAN+U gap changes by +92 meV when squeezed and by −89 meV when stretched, so dE/d ln V is −4.54 eV and dE/dP is 22.3 meV per GPa.", "The gap stays direct, so the least direct gap has nearly the same slope.", "The integral of the spin density's size, which is 0.43 μB per atom, changes by −0.07% when squeezed and by +0.07% when stretched, so d ln m/d ln V is 0.03."]}, "run_times": {"this_property": ["r²SCAN+U relaxation in a fixed cell, 5 runs (28 atoms, 150 k-points, spin-polarised): from 46 s (2 steps) to 98 s (4 steps) on 16 vCPUs (AMD EPYC), summing to 5.6 min.", "r²SCAN+U single point with band energies, 3 runs (28 atoms, 150 k-points, bands at 20 k-points, spin-polarised): 37 to 39 s each on 16 vCPUs (AMD EPYC), summing to 1.9 min.", "Together these used 2.0 vCPU-hours."]}}